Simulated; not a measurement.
{"formula": "LiCoO2", "space_group": "R-3m", "property": "the optical frequencies, with the atoms that move in each", "method": {"name": "lattice dynamics at Γ, starting from the crystal as relaxed in r²SCANh", "program": "our DFT code", "run_in": "r²SCANh", "as_run": ["Our DFT code calculated the vibrations at Γ by perturbation theory in r²SCANh, for the relaxed crystal."], "in_general": "The harmonic frequencies at the zone centre of the primitive cell are calculated in the ground state's own method and magnetic order, for a metal or an insulator. They leave out the longitudinal shift, anharmonicity and the rest of the zone, so they can't show that a crystal is stable. Against 15 or more crystals' measurements, r²SCAN's and HSE06's highest frequency was typically 2 or 3% off, more if soft. Our DFT code gives the force constants, or VASP the forces on displaced atoms, from which our own scripts take them. The scripts impose the crystal's symmetry and the acoustic sum rule, and find the modes."}, "notes": ["Our DFT code calculated the vibrations at Γ by perturbation theory in r²SCANh, for the relaxed crystal."], "values": {"lowest_optical_vibration_at_Γ_in_cm⁻¹": 250, "highest_vibration_at_Γ_without_the_longitudinal_shift_in_cm⁻¹": 627}, "structure": {"cell": {"a": 2.796, "c": 13.951}, "sites": [["Li", "3a", 0, 0, 0], ["Co", "3b", 0, 0, 0.5], ["O", "6c", 0, 0, 0.2395]], "relaxed_in": "r²SCANh", "starting_structure": "a measured one from the Crystallography Open Database"}, "notes_on_the_results": {"notes": ["Optical vibrations at Γ in cm⁻¹, each with the element that has the largest share of its kinetic energy: 250 (×2, 93% Li), 417 (87% Li), 517 (×2, 100% O), 567 (×2, 66% O), 622 (55% O), 627 (100% O). In a polar crystal these are the transverse frequencies.", "Each element's frequency in cm⁻¹, if one of its atoms moved in every primitive cell, all in step, with the other atoms held, as a root mean square over sites and directions: Li 311, Co 356 and O 514. That leaves out the forces between an atom and its own copies, the nearest 2.8 Å away, so an atom that moved alone could be far faster. The root mean square of all the frequencies at Γ, with the three acoustic ones as zero, is 434 cm⁻¹."]}, "run_times": {"this_calculation": ["Our DFT code, r²SCANh DFPT Γ-point phonons with their ground state (4 atoms, 500 k-points): 4.6 min on 16 vCPUs (Intel Xeon)."]}}